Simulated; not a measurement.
{"series": "The ions of ZrH₃₋ₙClₙ, in the gas", "what_changes": "the number of H ligands that Cl replaces, n", "about": "These values are gathered from the members' own records, and the series may have further members that aren't given here. A pair of members is compared in the methods that have both. The methods disagree on it if two put it in opposite orders, each by more than any stated margin, and it's otherwise too close to tell if one is within that margin. Signs are counted likewise. A percentage is null where the mean size is within the margin. Agreement between methods doesn't show that they're right.", "quantities": [{"quantity": "the vertical ionisation energy, in eV", "methods_and_checks": ["Single points in PySCF, in a triple-zeta basis with diffuse functions (quadruple zeta for CCSD(T)), on ωB97X-D3(BJ) structures, with a shared spin–orbit shift and, unless the value is vertical, zero-point energy. A member may never have been made. The check that follows covers only the members that are marked as within it. On 24 measured vertical ionisation energies of transition metals' compounds (d⁰ and d¹⁰ halides and oxides, metallocenes and two carbonyls), ωB97M-V is off by a mean of 0.22 eV (2.3%), which passes the limit of 5% that was set beforehand, as do its trends."], "members": [{"member": "ZrH3", "ωB97M-V": 7.65, "PBE0-D3(BJ)": 7.68, "r²SCAN-D4": 7.7, "B2GP-PLYP-D3(BJ)": 7.7, "CCSD(T)": 7.66}, {"member": "ZrH2Cl", "note": "ZrH2Cl keeps 1 imaginary mode, of up to 67i cm⁻¹, which pushing the atoms that way didn't remove.", "ωB97M-V": 7.89, "PBE0-D3(BJ)": 7.9, "r²SCAN-D4": 7.89, "B2GP-PLYP-D3(BJ)": 7.92, "CCSD(T)": 7.91}, {"member": "ZrHCl2", "ωB97M-V": 8.01, "PBE0-D3(BJ)": 8.0, "r²SCAN-D4": 7.97, "B2GP-PLYP-D3(BJ)": 8.0, "CCSD(T)": 8.02}, {"member": "ZrCl3", "note": "It's within the check.", "ωB97M-V": 8.09, "PBE0-D3(BJ)": 8.06, "r²SCAN-D4": 8.0, "B2GP-PLYP-D3(BJ)": 8.03, "CCSD(T)": 8.08}], "agreement": {"margin": 0.05, "all methods": {"on_each_member's_sign": {"agree": 4, "disagree": 0}, "on_each_pair's_order": {"agree": 5, "disagree": 0, "too_close_to_tell": 1}}, "PBE0-D3(BJ) against ωB97M-V": {"on_each_member's_sign": {"agree": 4, "disagree": 0}, "on_each_pair's_order": {"agree": 6, "disagree": 0}, "mean_difference": 0.0, "mean_absolute_difference_as_percent_of_the_mean_size": 0.3, "mean_absolute_difference_in_changes_between_members_as_percent_of_their_mean_size": 13.9}, "r²SCAN-D4 against ωB97M-V": {"on_each_member's_sign": {"agree": 4, "disagree": 0}, "on_each_pair's_order": {"agree": 5, "disagree": 0, "too_close_to_tell": 1}, "mean_difference": -0.02, "mean_absolute_difference_as_percent_of_the_mean_size": 0.6, "mean_absolute_difference_in_changes_between_members_as_percent_of_their_mean_size": 31.9}, "B2GP-PLYP-D3(BJ) against ωB97M-V": {"on_each_member's_sign": {"agree": 4, "disagree": 0}, "on_each_pair's_order": {"agree": 5, "disagree": 0, "too_close_to_tell": 1}, "mean_difference": 0.0025, "mean_absolute_difference_as_percent_of_the_mean_size": 0.5, "mean_absolute_difference_in_changes_between_members_as_percent_of_their_mean_size": 25.7}, "CCSD(T) against ωB97M-V": {"on_each_member's_sign": {"agree": 4, "disagree": 0}, "on_each_pair's_order": {"agree": 6, "disagree": 0}, "mean_difference": 0.0075, "mean_absolute_difference_as_percent_of_the_mean_size": 0.2, "mean_absolute_difference_in_changes_between_members_as_percent_of_their_mean_size": 6.3}}}, {"quantity": "the adiabatic ionisation energy, in eV", "methods_and_checks": ["Single points in PySCF, in a triple-zeta basis with diffuse functions (quadruple zeta for CCSD(T)), on ωB97X-D3(BJ) structures, with a shared spin–orbit shift and, unless the value is vertical, zero-point energy. A member may never have been made. Each ion has the lowest form that any start reached. Other isomers weren't searched for, and may lie lower. The check that follows covers only the members that are marked as within it. On 23 measured adiabatic ionisation energies of transition metals' compounds (small oxides, carbonyls, Cp compounds and three monofluorides), ωB97M-V is off by a mean of 0.22 eV (2.9%), which passes the limit of 5% that was set beforehand, as do its trends."], "members": [{"member": "ZrH3", "ωB97M-V": 7.41, "PBE0-D3(BJ)": 7.46, "r²SCAN-D4": 7.51, "B2GP-PLYP-D3(BJ)": 7.44, "CCSD(T)": 7.42}, {"member": "ZrH2Cl", "note": "ZrH2Cl keeps 1 imaginary mode, of up to 67i cm⁻¹, which pushing the atoms that way didn't remove.", "ωB97M-V": 7.49, "PBE0-D3(BJ)": 7.48, "r²SCAN-D4": 7.48, "B2GP-PLYP-D3(BJ)": 7.49, "CCSD(T)": 7.49}, {"member": "ZrHCl2", "ωB97M-V": 7.66, "PBE0-D3(BJ)": 7.61, "r²SCAN-D4": 7.58, "B2GP-PLYP-D3(BJ)": 7.63, "CCSD(T)": 7.65}, {"member": "ZrCl3", "ωB97M-V": 7.89, "PBE0-D3(BJ)": 7.81, "r²SCAN-D4": 7.77, "B2GP-PLYP-D3(BJ)": 7.83, "CCSD(T)": 7.88}], "agreement": {"margin": 0.05, "all methods": {"on_each_member's_sign": {"agree": 4, "disagree": 0}, "on_each_pair's_order": {"agree": 5, "disagree": 0, "too_close_to_tell": 1}}, "PBE0-D3(BJ) against ωB97M-V": {"on_each_member's_sign": {"agree": 4, "disagree": 0}, "on_each_pair's_order": {"agree": 5, "disagree": 0, "too_close_to_tell": 1}, "mean_difference": -0.0225, "mean_absolute_difference_as_percent_of_the_mean_size": 0.6, "mean_absolute_difference_in_changes_between_members_as_percent_of_their_mean_size": 26.7}, "r²SCAN-D4 against ωB97M-V": {"on_each_member's_sign": {"agree": 4, "disagree": 0}, "on_each_pair's_order": {"agree": 5, "disagree": 0, "too_close_to_tell": 1}, "mean_difference": -0.0275, "mean_absolute_difference_as_percent_of_the_mean_size": 1.0, "mean_absolute_difference_in_changes_between_members_as_percent_of_their_mean_size": 45.3}, "B2GP-PLYP-D3(BJ) against ωB97M-V": {"on_each_member's_sign": {"agree": 4, "disagree": 0}, "on_each_pair's_order": {"agree": 5, "disagree": 0, "too_close_to_tell": 1}, "mean_difference": -0.015, "mean_absolute_difference_as_percent_of_the_mean_size": 0.4, "mean_absolute_difference_in_changes_between_members_as_percent_of_their_mean_size": 18.6}, "CCSD(T) against ωB97M-V": {"on_each_member's_sign": {"agree": 4, "disagree": 0}, "on_each_pair's_order": {"agree": 6, "disagree": 0}, "mean_difference": -0.0025, "mean_absolute_difference_as_percent_of_the_mean_size": 0.1, "mean_absolute_difference_in_changes_between_members_as_percent_of_their_mean_size": 4.3}}}, {"quantity": "the adiabatic electron affinity, in eV", "methods_and_checks": ["Single points in PySCF, in a triple-zeta basis with diffuse functions (quadruple zeta for CCSD(T)), on ωB97X-D3(BJ) structures, with a shared spin–orbit shift and, unless the value is vertical, zero-point energy. A member may never have been made. Each ion has the lowest form that any start reached. Other isomers weren't searched for, and may lie lower. The check that follows covers only the members that are marked as within it. On 36 measured adiabatic electron affinities of transition metals' compounds (mostly oxides and carbonyls, with only two halides), ωB97M-V is off by a mean of 0.20 eV (9.8%), which passes the limit of 12% that was set beforehand, as do its trends."], "members": [{"member": "ZrH3", "note": "It's within the check. The singlet of ZrH3⁻ lies too close to its triplet to be sure of its spin.", "ωB97M-V": 0.72, "PBE0-D3(BJ)": 0.78, "r²SCAN-D4": 0.82, "B2GP-PLYP-D3(BJ)": 0.63, "CCSD(T)": 0.71}, {"member": "ZrH2Cl", "note": "ZrH2Cl keeps 1 imaginary mode, of up to 67i cm⁻¹, which pushing the atoms that way didn't remove. The singlet of ZrH2Cl⁻ lies too close to its triplet to be sure of its spin.", "ωB97M-V": 1.06, "PBE0-D3(BJ)": 1.11, "r²SCAN-D4": 1.14, "B2GP-PLYP-D3(BJ)": 0.97, "CCSD(T)": 1.03}, {"member": "ZrHCl2", "note": "The singlet of ZrHCl2⁻ lies too close to its triplet to be sure of its spin.", "ωB97M-V": 1.3, "PBE0-D3(BJ)": 1.33, "r²SCAN-D4": 1.33, "B2GP-PLYP-D3(BJ)": 1.22, "CCSD(T)": 1.28}, {"member": "ZrCl3", "note": "The methods disagree on the spin of ZrCl3⁻: the triplet is lower in PBE0-D3(BJ), by up to 0.02 eV. The relaxed ZrCl3⁻ is taken as the singlet in every method. In the reference determinant of B2GP-PLYP-D3(BJ), ZrCl3⁻ is a mixture of spins (⟨S²⟩ is 0.62, against 0.00 for a pure singlet), which makes B2GP-PLYP-D3(BJ) less sure.", "ωB97M-V": 1.42, "PBE0-D3(BJ)": 1.29, "r²SCAN-D4": 1.28, "B2GP-PLYP-D3(BJ)": 1.3, "CCSD(T)": 1.45}], "agreement": {"margin": 0.05, "all methods": {"on_each_member's_sign": {"agree": 4, "disagree": 0}, "on_each_pair's_order": {"agree": 5, "disagree": 0, "too_close_to_tell": 1}}, "PBE0-D3(BJ) against ωB97M-V": {"on_each_member's_sign": {"agree": 4, "disagree": 0}, "on_each_pair's_order": {"agree": 5, "disagree": 0, "too_close_to_tell": 1}, "mean_difference": 0.0025, "mean_absolute_difference_as_percent_of_the_mean_size": 6.0, "mean_absolute_difference_in_changes_between_members_as_percent_of_their_mean_size": 25.2}, "r²SCAN-D4 against ωB97M-V": {"on_each_member's_sign": {"agree": 4, "disagree": 0}, "on_each_pair's_order": {"agree": 5, "disagree": 0, "too_close_to_tell": 1}, "mean_difference": 0.0175, "mean_absolute_difference_as_percent_of_the_mean_size": 7.8, "mean_absolute_difference_in_changes_between_members_as_percent_of_their_mean_size": 32.9}, "B2GP-PLYP-D3(BJ) against ωB97M-V": {"on_each_member's_sign": {"agree": 4, "disagree": 0}, "on_each_pair's_order": {"agree": 6, "disagree": 0}, "mean_difference": -0.095, "mean_absolute_difference_as_percent_of_the_mean_size": 8.4, "mean_absolute_difference_in_changes_between_members_as_percent_of_their_mean_size": 5.1}, "CCSD(T) against ωB97M-V": {"on_each_member's_sign": {"agree": 4, "disagree": 0}, "on_each_pair's_order": {"agree": 6, "disagree": 0}, "mean_difference": -0.0075, "mean_absolute_difference_as_percent_of_the_mean_size": 2.0, "mean_absolute_difference_in_changes_between_members_as_percent_of_their_mean_size": 8.1}}}, {"quantity": "the peak of the total cross section for ionisation by electrons, in Å²", "methods_and_checks": ["The binary-encounter-Bethe (BEB) model, on PySCF's Hartree–Fock orbitals with its threshold moved to DFT's ionisation energy, or on G₀W₀'s levels from ωB97X-D3(BJ). Both have core potentials beyond Ne. On 1 measured peak cross section of a transition metal's compound, BEB on Hartree–Fock's levels is off by 0.30 Å² (2.0%), but that is too few to judge."], "members": [{"member": "ZrH3", "BEB on Hartree–Fock's levels": 6.81, "BEB on G₀W₀'s levels": 7.32}, {"member": "ZrH2Cl", "note": "ZrH2Cl keeps 1 imaginary mode, of up to 67i cm⁻¹, which pushing the atoms that way didn't remove.", "BEB on Hartree–Fock's levels": 8.87, "BEB on G₀W₀'s levels": 9.74}, {"member": "ZrHCl2", "BEB on Hartree–Fock's levels": 11.0, "BEB on G₀W₀'s levels": 12.2}, {"member": "ZrCl3", "BEB on Hartree–Fock's levels": 13.1, "BEB on G₀W₀'s levels": 14.7}], "agreement": {"BEB on G₀W₀'s levels against BEB on Hartree–Fock's levels": {"on_each_member's_sign": {"agree": 4, "disagree": 0}, "on_each_pair's_order": {"agree": 6, "disagree": 0}, "mean_difference": 1.05, "mean_absolute_difference_as_percent_of_the_mean_size": 10.5, "mean_absolute_difference_in_changes_between_members_as_percent_of_their_mean_size": 17.1}}}, {"quantity": "the mean static electronic polarisability, in Å³", "methods_and_checks": ["ωB97M-V without its VV10 term, in PySCF, with all electrons in x2c-TZVPPall and diffuse functions. The polarisability is the electronic part alone, from the dipole in small static fields. The check that follows covers only the members that are marked as within it. On 16 measured polarisabilities (of hydrides, halides, three metallocenes and OsO4), ωB97M-V is off by a mean of 0.31 Å³ (3.6%), which passes the limit of 6% that was set beforehand, as do its trends."], "members": [{"member": "ZrH3", "ωB97M-V": 9.11}, {"member": "ZrH2Cl", "note": "ZrH2Cl keeps 1 imaginary mode, of up to 67i cm⁻¹, which pushing the atoms that way didn't remove.", "ωB97M-V": 10.3}, {"member": "ZrHCl2", "ωB97M-V": 11.5}, {"member": "ZrCl3", "ωB97M-V": 12.7}]}]}